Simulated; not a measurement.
{"formula": "Na2TaPN4", "space_group": "I-4", "property": "electric field gradients and quadrupole couplings", "method": {"name": "r²SCAN", "program": "dft", "known_error": "In our tests on 74 crystals, 83 quadrupole couplings of various elements lay typically 10% from the measured ones, and within 25% four times in five, though small ones can be far off."}, "notes": ["The gradients are for atoms at rest. Vzz is the tensor's principal value of largest size. A coupling is the size of eQVzz/h, for the isotope's tabulated quadrupole moment Q (Stone, IAEA, INDC(NDS)-0833, 2021). A site's number counts its element's sites in the structure's order.", "Spin–orbit coupling is left out, which can move the gradients at and beside Ta. In our tests it moved some heavy elements' by next to nothing, and Bi's in Bi₂Se₃ by over half.", "The remaining notes are on the crystal's structure and ground state.", "The gap in r²SCAN is typically 20 to 30% too narrow, by our tests."], "values": {"sites": {"Na1": {"Vzz_1e21_V_per_m2": 1.19, "asymmetry": 0.0, "Vzz_axis": "along c", "isotope": "23Na", "quadrupole_coupling_size_MHz": 2.99, "highest_NQR_line_MHz": 1.5}, "Na2": {"Vzz_1e21_V_per_m2": 1.37, "asymmetry": 0.0, "Vzz_axis": "along c", "isotope": "23Na", "quadrupole_coupling_size_MHz": 3.46, "highest_NQR_line_MHz": 1.73}, "Ta": {"Vzz_1e21_V_per_m2": -3.32, "asymmetry": 0.0, "isotope": "181Ta", "quadrupole_coupling_size_MHz": 254, "highest_NQR_line_MHz": 54.5}, "P": {"Vzz_1e21_V_per_m2": 0.0}, "N": {"Vzz_1e21_V_per_m2": 3.0, "asymmetry": 0.31, "isotope": "14N", "quadrupole_coupling_size_MHz": 1.48, "highest_NQR_line_MHz": 1.23}}}, "structure": {"cell": {"a": 5.195, "c": 8.01}, "sites": [["Na", "2a", 0, 0, 0], ["Na", "2c", 0, 0.5, 0.25], ["Ta", "2b", 0, 0, 0.5], ["P", "2d", 0, 0.5, 0.75], ["N", "8g", 0.1347, 0.2765, 0.634]], "relaxed_in": "r²SCAN", "starting_structure": "a calculated one from the Open Quantum Materials Database"}, "ground_state": {"method": "r²SCAN", "program": "dft", "energy_above_hull_meV_per_atom": 35, "magnetic_order": "none"}, "notes_on_the_results": {"notes": ["At P, Vzz is under 0.005 in size, and is counted as zero."]}, "run_times": {"this_property": ["r²SCAN single point with electric field gradients (8 atoms, 7×7×7 k-mesh): 8 s on 4 vCPUs (Intel Xeon)."]}}